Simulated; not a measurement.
{"formula": "Cu6SnWS8", "space_group": "F-43m", "property": "Pockels effect", "method": {"name": "r²SCAN perturbation theory for χ⁽²⁾, the Raman tensors, the Born charges and the vibrations at Γ, in a clamped cell at 0 K and at low optical frequency", "program": "The DFT code, with our own scripts for combining those by Veithen, Gonze and Ghosez's formula", "known_error": "In our tests on three crystals whose gaps in r²SCAN are under 1.5 eV, CdSe's r was 0.9 times the measured one, GaAs's 1.4 times, and CuCl's had the wrong sign."}, "notes": ["r is in Voigt's notation, with x, y and z along a, b and c. Symmetry gives the entries that aren't listed, and all change sign in the inverted crystal.", "Each largest value is over all polarisations of the light and directions of the field. The field's sense, which isn't given, is the one that makes r positive, and its parts' signs follow that.", "A field E changes the refractive index n by −n³rE/2.", "Copper's filled 3d levels lie too high in r²SCAN, which often makes the gap far too narrow, so the electrons' response may be several times too large.", "A direction in square brackets is a lattice vector's.", "The values leave out spin–orbit coupling.", "The remaining notes are on the crystal's structure and ground state.", "r²SCAN puts Cu's and Ag's filled d levels too high, so such a compound's gap is typically 0.6 to 1.1 eV too narrow, and can close."], "caution": "The crystal's structure or ground state is in some doubt; see the notes after the results.", "structure": {"cell": {"a": 10.808}, "sites": [["Cu", "24f", 0.2515, 0, 0], ["Sn", "4c", 0.25, 0.25, 0.25], ["W", "4a", 0, 0, 0], ["S", "16e", 0.3803, 0.3803, 0.3803], ["S", "16e", 0.8795, 0.8795, 0.8795]], "relaxed_in": "r²SCAN", "starting_structure": "a calculated one from the Materials Cloud three-dimensional crystals database, as copied in the data set Massive Atomic Diversity"}, "values": {"largest_r_pm_per_V": 1.24, "largest_n3r_pm_per_V": 24.7, "largest_n3r_over_the_permittivity_along_the_field_pm_per_V": 2.96, "of_the_largest_r": {"light_polarised": "along [111]", "field": "along [111]", "electrons_part_pm_per_V": 1.15, "ions_part_pm_per_V": 0.1, "clamped_permittivity_along_the_field": 8.35, "vibrations_that_give_most": [{"frequency_cm-1": 329, "part_pm_per_V": -0.98, "kinetic_energy": "82% on S and 18% on Sn"}, {"frequency_cm-1": 289, "part_pm_per_V": 0.66, "kinetic_energy": "92% on S"}, {"frequency_cm-1": 253, "part_pm_per_V": 0.37, "kinetic_energy": "78% on S and 19% on Cu"}]}, "r_pm_per_V": {"r41": -1.08}, "electrons_parts_pm_per_V": {"r41": -0.99}, "ions_parts_pm_per_V": {"r41": -0.08}, "refractive_index": 2.709}, "ground_state": {"method": "r²SCAN", "program": "dft", "energy_above_hull_meV_per_atom": 0, "magnetic_order": "none"}, "notes_on_the_results": {"notes": ["The electrons' response keeps r²SCAN's own gap, which is about 0.8 eV on its k-mesh, though a mesh can miss the band edges. The cell is clamped, as above its acoustic resonances, so the part that a piezoelectric strain adds is left out.", "The product n³r is largest for about the same light and field as r.", "The ratio of n³r to the clamped permittivity along the field is largest for about the same light and field as r.", "The remaining notes are on the crystal's structure and ground state.", "Learned potentials relaxed some other structures of this formula and put them higher, and DFT didn't calculate them, so one may still be lower."]}, "run_times": {"this_property": ["r²SCAN DFPT Raman tensors and χ⁽²⁾ with their ground state (16 atoms, 3×3×3 k-mesh, 6×6×6 k-mesh for the density and further k-points of its own for the field's response): 7.6 min on 16 vCPUs (AMD EPYC).", "r²SCAN DFPT Γ-point phonons, permittivity and Born charges with their ground state (16 atoms, 5×5×5 k-mesh, further k-points of its own for the field's response): 98 s on 16 vCPUs (AMD EPYC).", "Together these used 2.5 vCPU-hours."]}}